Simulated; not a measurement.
{"material": "amorphous Ge₃₄As₃₂Te₃₄", "nominal_atomic_percent": {"As": 32.0, "Ge": 34.0, "Te": 34.0}, "how_its_cells_were_made": "A learned potential (a NEP) cooled 6 melts of about 100 atoms (starting temperature 1200 K) at 0.7 K/ps, under 0.3 GPa, and another, PET-MAD, annealed them. VASP, in r²SCAN+rVV10 without spin, then relaxed each glass's atoms and volume at 0 K. The melts were cooled under a load, which was chosen to bring six trial glasses near their measured densities. So fast a quench leaves more disorder than a real glass has, and the composition may really crystallise or unmix.", "cell": "Number 5 of 6. One cell's values scatter about the glass's.", "atoms_in_the_cell": {"As": 32, "Ge": 34, "Te": 34}, "structure": {"method": "A learned potential's quench, last relaxed in r²SCAN+rVV10 by our DFT code.", "cubic_cell_side_angstrom": 14.318, "positions_angstrom": {"As": [[3.1, 4.94, 2.54], [8.89, 14.2, 12.54], [8.59, 4.39, 9.19], [1.22, 7.9, 7.78], [3.07, 7.23, 10.76], [12.35, 2.87, 0.47], [2.27, 14.23, 11.36], [1.43, 2.54, 9.63], [4.12, 1.46, 11.99], [2.33, 9.32, 9.54], [9.76, 6.45, 8.55], [6.7, 4.41, 12.29], [11.18, 4.86, 1.39], [2.86, 1.4, 7.99], [7.95, 0.88, 3.5], [8.71, 12.21, 1.21], [5.01, 13.55, 5.15], [13.13, 8.45, 7.52], [3.03, 13.52, 9.09], [4.43, 7.84, 14.06], [9.87, 6.59, 12.95], [13.86, 5.23, 4.89], [5.52, 1.13, 3.58], [8.97, 3.67, 11.6], [6.1, 11.7, 3.97], [3.05, 3.59, 11.32], [8.59, 1.95, 1.42], [7.38, 6.67, 13.17], [10.12, 12.8, 9.19], [7.87, 1.5, 10.94], [1.48, 4.44, 8.08], [11.26, 2.55, 9.35]], "Ge": [[8.38, 12.67, 3.59], [4.73, 11.93, 1.92], [8.29, 1.07, 7.09], [13.48, 4.5, 7.21], [9.49, 0.86, 9.19], [12.21, 6.24, 8.48], [6.82, 13.42, 6.86], [1.19, 5.44, 0.48], [6.44, 5.02, 4.71], [6.6, 5.54, 10.09], [1.6, 1.32, 1.19], [2.28, 11.97, 2.4], [4.34, 7.65, 6.61], [10.91, 1.14, 1.58], [5.29, 14.28, 1.3], [7.62, 14.25, 0.34], [11.85, 12.31, 13.15], [1.11, 6.27, 9.61], [11.03, 13.01, 1.09], [11.56, 5.14, 3.85], [0.7, 11.09, 4.14], [3.8, 1.6, 0.11], [9.64, 7.59, 10.69], [13.45, 11.35, 7.35], [9.47, 1.91, 5.13], [6.91, 8.8, 3.84], [12.06, 13.26, 10.76], [9.87, 11.29, 5.26], [1.29, 12.09, 0.06], [10.08, 10.73, 12.48], [4.39, 7.01, 2.07], [12.54, 9.43, 1.86], [5.03, 2.14, 9.1], [13.26, 7.62, 5.19]], "Te": [[5.73, 13.72, 9.29], [11.25, 13.21, 6.77], [5.64, 10.14, 0.17], [3.68, 4.93, 5.12], [3.25, 12.14, 12.59], [12.65, 11.98, 3.04], [12.39, 1.46, 11.38], [13.18, 6.07, 10.87], [11.76, 1.39, 4.06], [6.31, 2.73, 6.79], [4.46, 5.63, 8.66], [4.17, 8.89, 3.86], [9.62, 8.88, 14.28], [7.0, 8.1, 10.82], [7.89, 11.95, 11.66], [12.8, 1.98, 7.32], [6.95, 6.42, 2.25], [1.92, 7.98, 13.34], [6.99, 7.32, 6.19], [13.68, 10.4, 13.61], [10.85, 7.74, 4.1], [4.63, 9.81, 8.42], [0.88, 3.67, 12.79], [2.02, 0.07, 3.44], [9.44, 4.5, 5.25], [4.88, 3.88, 0.82], [14.22, 12.12, 9.83], [14.29, 14.3, 14.02], [1.65, 11.73, 6.49], [11.16, 9.62, 10.4], [12.99, 6.52, 0.51], [7.86, 11.08, 7.11], [0.57, 8.54, 3.31], [0.03, 3.18, 2.16]]}}, "density": {"method": "The volume that VASP's r²SCAN+rVV10 gave after the learned potential's quench.", "known_error": "It was about 4% under the measured density in 32 chalcogenide glasses and films.", "g_per_cm3": 5.21}, "thermal_conductivity": {"method": "Calculated by the harmonic theory of Allen and Feldman, in r²SCAN+rVV10 without spin, by our plane-wave PAW DFT code. That relaxed the cell's atoms again at its volume, to 0.003 eV/Å, and found its force constants by perturbation theory, at 300 eV and Γ. They were interpolated to 4×4×4 wavevectors. The long-ranged forces of the Born charges are left out in this cell, and the levels there are smeared by 0.05 eV. A mode's diffusivity sums its couplings to the others by the heat flux, and we gave that sum's delta function a Gaussian's standard deviation of 0.39 meV, which is four spacings of the lower half of the modes. The modes have Bose–Einstein statistics, and the structure is frozen at every temperature. Anharmonicity, the long free paths of sound waves, any electrons' heat and a film's interfaces are left out.", "known_error": "It usually reads low, and it failed its check on changes. For about 35 chalcogenide glasses and films at room temperature, it gave a median of about 0.75 of the measured value, and 0.6 to 1.15 for eight in ten. Most bulk selenides read about 0.7, as did Ge₂Sb₂Te₅, the best-measured film, while one laboratory's films and two Te-rich glasses mostly read high. It followed the changes among bulk Ge–Ga–Se glasses, but among like tellurides it did worse than assuming none. Other temperatures are unchecked, and many such glasses soften or crystallise below 600 K.", "at_300_k_w_per_m_k": 0.155, "along_x_y_and_z_at_300_k_w_per_m_k": [0.139, 0.149, 0.177], "by_temperature_w_per_m_k": {"100 K": 0.141, "150 K": 0.149, "200 K": 0.153, "250 K": 0.154, "300 K": 0.155, "400 K": 0.156, "500 K": 0.156, "600 K": 0.157}, "notes_on_the_results": {"cautions": ["Its response to a field was very uneven, or off by over 10% by the program's estimate, so it was run again without the field."]}}, "run_times": ["r²SCAN+rVV10 relaxation, perturbation theory with a field and Allen–Feldman sums in our DFT code (100 atoms): 981 s on 16 vCPUs (AMD EPYC).", "r²SCAN+rVV10 relaxation, perturbation theory and Allen–Feldman sums in our DFT code (100 atoms): 975 s on 16 vCPUs (AMD EPYC)."]}